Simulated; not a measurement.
{"material": "amorphous SiO₂/largely crystalline HfO₂ with an oxide layer of 75% Zr and 25% Sn", "family": "dipole layers between amorphous silica and largely crystalline hafnia", "design": {"dopant": "Zr", "codopant": "Sn", "share": 25}, "added_cations_1e14_per_cm2": {"Sn": 1.81, "Zr": 5.44}, "method": "Learned potentials made this structure. NEP89 quenched the two films, and PET-MAD relaxed them, and then, with every mass set to 25 u, melted the middle of the stack at 5000 K, held it at 3200 K for 4.5 ps, cooled it to 1400 K in 9 ps and then to 100 K, and relaxed it. r²SCAN at 500 eV (PAW, Γ point, dipole correction) then relaxed it for up to 12 steps, towards 0.12 eV/Å. Atoms tagged 0 stayed where the potentials put them, and those tagged 2 moved as one body. The undoped stacks' and crystalline oxides' values were calculated beforehand in the DFT code, with the same PAW files. A threshold shift is the vacuum step of a blank, which is the same stack with a layer of HfO₂, less this stack's.", "check_against_measurements": "This method missed its check: for six elements, differences between mean shifts were 0.32 V off, where 0.25 was allowed and predicting no change gives 0.44. That supports a large change's direction, and not its size. The other quantities are unchecked. No measured shift was compared for Sn. No measured shift was compared for Zr.", "limits": "There is no silicon channel, gate metal or fixed charge, and the layer was put at the interface by hand. The potentials have no explicit long-range electrostatics. PET-MAD's energies favour large dipoles more than r²SCAN's do, so it probably exaggerates differences between layers. The slab's free faces can set its gap. The melt's height is fixed by an assumed volume for each oxide, which the added thickness mostly repeats.", "note": "This is one small glass. Its step scatters from glass to glass by 0.6 to 1.2 V, depending on the layer, so only the mean of many is a prediction. A state's shares are as the DFT code divides it among the atoms, and another division would give other shares.", "zero_of_the_shifts": "The blank only adds HfO₂ to HfO₂, which should shift nothing, yet its vacuum step lies 0.26 ± 0.05 V from that of the stack with no layer, for an unknown cause. So the zero of these shifts is unsure by about that much, and those from the blank were mostly more negative than the measured ones. This layer's mean shift is negative from the blank and positive from the stack with no layer, so the calculation doesn't show which way it moves a threshold.", "threshold_shift_of_all_cells_V": {"mean": -0.15, "standard_error": 0.069, "cells": 124, "mean_from_the_stack_with_no_layer": 0.107}, "r2SCAN": {"vacuum_step_hafnia_less_silica_eV": -1.419, "slab_gap_eV": 4.039, "highest_filled_state_shares": {"O": 0.95, "Si": 0.0, "Hf": 0.03, "Zr": 0.01, "Sn": 0.0}, "lowest_empty_state_shares": {"O": 0.55, "Si": 0.04, "Hf": 0.04, "Zr": 0.06, "Sn": 0.3}, "threshold_shift_V": -0.165, "largest_force_left_eV_per_angstrom": 0.089, "dopants": {"Sn": {"effective_coordination_number": 4.29, "oxygen_bond_angstrom": 1.991, "share_of_its_oxygens_on_Si": 0.67, "share_of_its_oxygens_on_Hf": 0.22}, "Zr": {"effective_coordination_number": 5.02, "oxygen_bond_angstrom": 2.066, "share_of_its_oxygens_on_Si": 0.26, "share_of_its_oxygens_on_Hf": 0.57}}, "Si_O_Si_bridges": 42, "oxygens_on_one_Si": 12, "O_O_bonds": 0}, "structure_from_the_learned_potentials": {"cell_angstrom": [10.5, 10.5, 29.0], "elements": "O O Si O O O O Si O O O Si O O O Si O Si Si O O O O O O O Si O Si Si O O O Si O O Si O Si O Si O O O O Si O O Si O Si O O O O Si O O Si O O Si Si O O Si Si O Si Si O O O Hf O Hf O Hf Hf Hf Hf Hf O O O O O Hf O O O O O O O Hf O Hf O Hf O Hf O O Hf O Hf O Hf O O O Hf O O O O Hf O O O O O Hf O Hf Hf O O O Hf O Hf O O O O Hf O Hf O O O O O O Zr O O Zr O O O O O O Zr O Zr O O Zr Sn Sn O O O Zr", "tags": "011101100111100111110100110110010101000001100110000011000111101100001101111222121222221211121211222122211122121111222122121211211211111122222121111111111111111111111111", "positions_angstrom": [[8.967, 6.445, 8.201], [8.807, 7.754, 13.423], [1.466, 3.225, 11.854], [5.193, 6.626, 9.821], [9.405, 0.626, 8.087], [8.306, 5.11, 12.674], [9.238, 4.819, 10.304], [9.169, 3.607, 6.332], [5.308, 5.463, 5.374], [7.051, 0.4, 12.605], [8.716, 2.57, 14.405], [8.344, 6.249, 13.828], [5.418, 9.056, 10.508], [7.286, 8.563, 7.965], [1.901, 3.538, 7.614], [0.638, 0.346, 12.039], [8.361, 0.123, 10.41], [2.015, 4.345, 9.0], [9.635, 10.339, 9.486], [2.977, 9.492, 9.848], [4.008, 9.13, 7.454], [3.554, 4.81, 9.179], [6.119, 5.39, 7.806], [0.86, 5.498, 8.875], [4.18, 0.522, 11.571], [9.746, 0.637, 12.836], [3.455, 10.267, 8.45], [8.437, 2.615, 11.566], [3.979, 9.455, 11.178], [6.698, 5.622, 6.254], [3.082, 10.198, 5.292], [0.391, 0.218, 10.431], [2.336, 0.606, 7.626], [9.335, 1.044, 14.37], [7.866, 4.524, 5.907], [1.555, 1.662, 12.221], [9.377, 0.523, 6.46], [7.292, 7.122, 5.899], [1.704, 3.716, 6.012], [3.676, 7.601, 5.158], [1.979, 0.696, 6.031], [1.268, 9.552, 12.749], [6.297, 7.569, 12.311], [3.804, 6.419, 7.338], [4.608, 0.813, 8.972], [4.239, 3.87, 12.242], [6.399, 1.74, 10.451], [8.884, 2.026, 6.008], [8.414, 7.812, 8.876], [9.402, 3.874, 7.918], [4.685, 5.792, 8.529], [0.396, 0.261, 5.883], [1.558, 3.418, 10.245], [2.655, 3.978, 12.624], [2.661, 4.949, 5.449], [9.754, 5.168, 8.822], [0.123, 4.007, 5.65], [0.069, 3.867, 12.404], [7.622, 1.221, 11.33], [5.079, 3.106, 13.381], [7.672, 7.496, 10.254], [7.172, 8.71, 6.331], [9.092, 4.071, 11.719], [4.285, 3.002, 10.861], [8.358, 9.813, 5.962], [4.127, 9.036, 5.837], [3.829, 6.07, 5.756], [2.122, 2.226, 5.455], [6.13, 7.626, 10.69], [4.827, 1.522, 10.449], [5.762, 9.239, 5.665], [9.697, 8.759, 9.125], [5.038, 9.875, 17.819], [4.773, 10.012, 15.819], [2.112, 3.976, 18.434], [3.833, 9.404, 22.307], [0.332, 5.523, 23.787], [2.08, 1.568, 23.41], [2.026, 0.275, 19.695], [7.329, 4.16, 22.317], [5.461, 0.328, 19.593], [2.082, 6.82, 23.415], [9.072, 5.57, 21.835], [7.334, 7.968, 23.842], [9.069, 0.32, 21.824], [0.331, 7.966, 23.837], [3.845, 9.563, 20.123], [0.331, 4.157, 22.312], [7.337, 10.079, 20.018], [1.528, 1.489, 17.904], [0.446, 1.58, 20.155], [5.584, 8.29, 22.026], [5.585, 1.286, 15.666], [2.08, 5.569, 21.831], [9.851, 10.005, 17.745], [8.838, 6.06, 19.8], [7.329, 2.715, 23.839], [7.331, 9.406, 22.307], [9.078, 3.044, 22.023], [5.618, 6.02, 19.766], [9.08, 8.29, 22.023], [0.33, 9.405, 22.308], [7.326, 0.273, 23.781], [7.935, 7.742, 16.59], [3.727, 8.186, 18.182], [0.36, 9.568, 20.246], [9.077, 1.57, 23.409], [5.58, 3.044, 22.025], [1.171, 0.077, 16.545], [5.583, 5.572, 21.833], [6.853, 6.314, 14.492], [3.838, 4.432, 20.174], [7.497, 3.46, 18.26], [4.807, 5.512, 15.401], [3.833, 0.27, 23.78], [2.083, 3.041, 22.02], [0.332, 2.713, 23.832], [9.254, 0.244, 19.698], [5.578, 0.321, 21.821], [3.832, 7.965, 23.837], [7.403, 4.393, 20.169], [2.082, 8.29, 22.023], [7.257, 7.116, 20.143], [5.583, 6.819, 23.42], [3.804, 3.455, 16.51], [0.326, 2.963, 18.746], [5.579, 1.566, 23.41], [7.027, 3.948, 16.253], [1.283, 4.34, 15.477], [0.323, 0.273, 23.78], [4.095, 3.183, 18.519], [0.242, 4.615, 20.074], [2.173, 5.592, 19.634], [3.697, 8.53, 12.526], [2.744, 6.664, 14.266], [8.762, 2.078, 19.066], [7.328, 5.523, 23.797], [9.08, 6.821, 23.419], [3.828, 2.713, 23.839], [3.831, 4.157, 22.314], [2.078, 0.318, 21.827], [2.815, 10.422, 15.243], [3.831, 5.523, 23.789], [10.199, 7.093, 18.728], [0.71, 8.67, 15.679], [8.074, 5.473, 18.017], [6.689, 6.12, 16.616], [5.584, 4.605, 18.285], [5.95, 2.072, 18.6], [4.883, 6.827, 13.664], [0.158, 1.265, 15.299], [3.749, 6.935, 19.868], [2.459, 6.462, 17.728], [5.79, 8.861, 14.546], [2.14, 9.487, 18.079], [4.741, 5.411, 12.308], [9.74, 8.104, 17.08], [5.512, 7.12, 17.964], [2.214, 8.632, 14.235], [9.317, 5.711, 15.033], [8.437, 10.319, 14.915], [5.429, 3.18, 15.302], [9.908, 3.838, 15.341], [7.465, 9.212, 13.534], [3.725, 8.207, 16.091], [9.561, 3.464, 17.249], [3.685, 1.557, 19.639], [2.811, 5.421, 15.986]]}, "structure_after_r2SCAN": {"cell_angstrom": [10.5, 10.5, 29.0], "elements": "O O Si O O O O Si O O O Si O O O Si O Si Si O O O O O O O Si O Si Si O O O Si O O Si O Si O Si O O O O Si O O Si O Si O O O O Si O O Si O O Si Si O O Si Si O Si Si O O O Hf O Hf O Hf Hf Hf Hf Hf O O O O O Hf O O O O O O O Hf O Hf O Hf O Hf O O Hf O Hf O Hf O O O Hf O O O O Hf O O O O O Hf O Hf Hf O O O Hf O Hf O O O O Hf O Hf O O O O O O Zr O O Zr O O O O O O Zr O Zr O O Zr Sn Sn O O O Zr", "tags": "011101100111100111110100110110010101000001100110000011000111101100001101111222121222221211121211222122211122121111222122121211211211111122222121111111111111111111111111", "positions_angstrom": [[8.967, 6.445, 8.201], [8.79, 7.647, 13.345], [1.471, 3.185, 11.855], [5.185, 6.653, 9.798], [9.405, 0.626, 8.087], [8.26, 4.987, 12.631], [9.256, 4.809, 10.303], [9.169, 3.607, 6.332], [5.308, 5.463, 5.374], [7.074, 0.332, 12.584], [8.624, 2.445, 14.313], [8.307, 6.151, 13.755], [5.426, 9.076, 10.484], [7.286, 8.563, 7.965], [1.901, 3.538, 7.614], [0.636, 0.3, 11.984], [8.328, 0.052, 10.368], [2.01, 4.344, 9.001], [9.626, 10.318, 9.463], [2.97, 9.49, 9.839], [4.008, 9.13, 7.454], [3.544, 4.827, 9.186], [6.119, 5.39, 7.806], [0.86, 5.498, 8.875], [4.175, 0.507, 11.569], [9.734, 0.54, 12.774], [3.455, 10.267, 8.45], [8.506, 2.528, 11.473], [3.977, 9.443, 11.157], [6.698, 5.622, 6.254], [3.082, 10.198, 5.292], [0.383, 0.232, 10.379], [2.336, 0.606, 7.626], [9.29, 0.942, 14.295], [7.866, 4.524, 5.907], [1.539, 1.619, 12.208], [9.377, 0.523, 6.46], [7.292, 7.122, 5.899], [1.704, 3.716, 6.012], [3.676, 7.601, 5.158], [1.979, 0.696, 6.031], [1.264, 9.48, 12.633], [6.282, 7.554, 12.273], [3.804, 6.419, 7.338], [4.608, 0.813, 8.972], [4.243, 3.848, 12.159], [6.388, 1.736, 10.486], [8.884, 2.026, 6.008], [8.414, 7.812, 8.876], [9.402, 3.874, 7.918], [4.685, 5.792, 8.529], [0.396, 0.261, 5.883], [1.55, 3.42, 10.252], [2.678, 3.902, 12.633], [2.661, 4.949, 5.449], [9.754, 5.168, 8.822], [0.123, 4.007, 5.65], [0.065, 3.818, 12.416], [7.627, 1.16, 11.304], [5.165, 3.067, 13.219], [7.675, 7.5, 10.252], [7.172, 8.71, 6.331], [9.103, 3.999, 11.678], [4.244, 2.985, 10.778], [8.358, 9.813, 5.962], [4.127, 9.036, 5.837], [3.829, 6.07, 5.756], [2.122, 2.226, 5.455], [6.127, 7.64, 10.658], [4.82, 1.506, 10.444], [5.762, 9.239, 5.665], [9.71, 8.742, 9.103], [4.996, 9.769, 17.668], [4.721, 9.931, 15.688], [2.088, 3.865, 18.285], [3.802, 9.292, 22.143], [0.3, 5.411, 23.623], [2.049, 1.456, 23.246], [1.993, 0.172, 19.538], [7.297, 4.048, 22.153], [5.43, 0.219, 19.431], [2.05, 6.708, 23.251], [9.04, 5.458, 21.671], [7.302, 7.856, 23.678], [9.037, 0.208, 21.66], [0.299, 7.854, 23.674], [3.81, 9.45, 19.96], [0.299, 4.045, 22.148], [7.305, 9.973, 19.857], [1.503, 1.395, 17.765], [0.409, 1.482, 20.012], [5.552, 8.178, 21.862], [5.524, 1.198, 15.521], [2.048, 5.457, 21.668], [9.807, 9.939, 17.588], [8.797, 5.977, 19.636], [7.297, 2.603, 23.676], [7.299, 9.294, 22.143], [9.046, 2.932, 21.859], [5.584, 5.898, 19.613], [9.048, 8.178, 21.859], [0.298, 9.293, 22.145], [7.294, 0.161, 23.617], [7.814, 7.665, 16.428], [3.682, 8.07, 18.038], [0.329, 9.465, 20.081], [9.045, 1.457, 23.245], [5.548, 2.931, 21.862], [1.132, -0.008, 16.412], [5.551, 5.46, 21.67], [6.805, 6.217, 14.38], [3.823, 4.312, 20.016], [7.467, 3.346, 18.116], [4.76, 5.41, 15.283], [3.801, 0.158, 23.616], [2.051, 2.928, 21.856], [0.3, 2.601, 23.669], [9.217, 0.139, 19.533], [5.546, 0.208, 21.658], [3.8, 7.853, 23.674], [7.356, 4.286, 20.01], [2.05, 8.178, 21.859], [7.211, 7.004, 20.008], [5.551, 6.707, 23.256], [3.759, 3.334, 16.35], [0.292, 2.862, 18.603], [5.547, 1.454, 23.246], [6.997, 3.842, 16.114], [1.212, 4.233, 15.328], [0.291, 0.161, 23.616], [4.063, 3.065, 18.359], [0.204, 4.542, 19.897], [2.154, 5.471, 19.48], [3.696, 8.483, 12.475], [2.69, 6.554, 14.155], [8.739, 1.979, 18.924], [7.296, 5.411, 23.633], [9.048, 6.708, 23.255], [3.796, 2.6, 23.676], [3.8, 4.045, 22.15], [2.046, 0.206, 21.663], [2.756, 10.326, 15.119], [3.799, 5.41, 23.625], [10.077, 7.056, 18.524], [0.647, 8.593, 15.531], [8.004, 5.376, 17.883], [6.626, 6.009, 16.491], [5.535, 4.499, 18.112], [5.923, 1.961, 18.446], [4.844, 6.774, 13.601], [0.112, 1.233, 15.209], [3.704, 6.824, 19.728], [2.42, 6.351, 17.58], [5.771, 8.778, 14.466], [2.111, 9.393, 17.92], [4.709, 5.395, 12.209], [9.628, 8.056, 16.877], [5.457, 7.021, 17.831], [2.166, 8.521, 14.133], [9.258, 5.611, 14.974], [8.454, 10.175, 14.858], [5.411, 3.092, 15.154], [9.847, 3.718, 15.203], [7.448, 9.106, 13.467], [3.673, 8.11, 15.924], [9.524, 3.384, 17.117], [3.66, 1.443, 19.484], [2.755, 5.28, 15.848]]}, "run_times": ["melt and quench of 2 cells with the learned potential PET-MAD, 64 runs (168 atoms): 4,384 to 7,392 s each on 4 vCPUs (AMD EPYC).", "r²SCAN relaxation, 128 runs (168 atoms): 112 to 1,447 s each on 16 vCPUs (AMD EPYC, Intel Xeon).", "HSE06 single point, 4 runs (168 atoms): 461 to 690 s each on 16 vCPUs (AMD EPYC, Intel Xeon)."]}